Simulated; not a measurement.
{"formula": "Na2PtSe2", "space_group": "Cmc2_1", "property": "surface energy and band edges", "of": {"face": "(0 1 0)", "termination": "Se, with Na at 0.12 Å beneath it as cut"}, "method": {"name": "r²SCAN on a slab, with HSE06 for the band edges that are marked so", "program": "dft", "known_error": "In our tests on ten faces, ionisation energies were on average 0.4 eV off in HSE06 and 0.8 in r²SCAN, and up to 1.1 and 1.7 too low (MgO), and seven faces' affinities 0.3 and 0.4 eV off on average, and up to 0.9 and 1.2; the surface energy is untested."}, "notes": ["The band edges are the crystal's own, and leave out the face's states in the gap.", "The slab is bare and stoichiometric. A learned potential (PET-OMat) chose its cut and starting positions, from which r²SCAN relaxed it, with its middle held. A reconstruction may have been missed.", "The values leave out spin–orbit coupling.", "The remaining notes are on the crystal's structure and ground state.", "The gap in r²SCAN is typically 20 to 30% too narrow, by our tests."], "structure": {"cell": {"a": 3.709, "b": 10.748, "c": 11.309}, "sites": [["Na", "4a", 0, 0.0618, 0], ["Na", "4a", 0, 0.3253, 0.2287], ["Pt", "4a", 0, 0.3632, 0.882], ["Se", "4a", 0, 0.0511, 0.2611], ["Se", "4a", 0, 0.2225, 0.503]], "relaxed_in": "r²SCAN", "starting_structure": "a calculated one from the Materials Project", "slab": {"atoms": 40, "thickness_A": 21.5, "surface_cell": {"a": 3.71, "b": 11.31, "gamma": 90.0}}}, "values": {"surface_energy_J_per_m2": 0.57, "ionisation_energy_eV": 4.33, "electron_affinity_eV": 3.18, "ionisation_energy_hse06_eV": 4.8, "electron_affinity_hse06_eV": 2.97, "gap_at_face_eV": 0.6, "filled_surface_states_above_valence_top_eV": 0.55, "tensile_surface_stress_averaged_over_directions_N_per_m": -0.2, "outer_atoms_move_out_from_slab_middle_A": {"Se": 0.21}}, "ground_state": {"method": "r²SCAN", "program": "dft", "energy_above_hull_meV_per_atom": 0, "magnetic_order": "none"}, "notes_on_the_results": {"notes": ["The cut breaks 19.1 Na–Se (2.96 to 3.08 Å) bonds per nm², besides 9.5 Na–Pt (3.13 Å) contacts, for the two new faces together.", "Another cut of this face gives 0.51 J/m².", "The remaining notes are on the crystal's structure and ground state.", "An estimate puts this formula's other structure higher. It rests on a stored DFT result in the DFT code's r²SCAN+rVV10, shifted by a fit to the scale of the DFT code's r²SCAN. Only the shift depends on a structure that a learned potential relaxed."]}, "run_times": {"this_property": ["The learned potential PET-OMat, first guess at the structure, which DFT may not use (10 atoms): 6 s on 4 vCPUs (AMD EPYC).", "The learned potential PET-OMat, screening and relaxations of candidate slabs, 3 runs (at most 128 atoms): from 53 s (1 face) to 3.8 min (13 faces) on 16 vCPUs, summing to 6.4 min.", "r²SCAN single point, 7 runs: from 30 s (10 atoms, 60 k-points) to 1.9 min (30 atoms, 10 k-points, cell with vacuum) on 4 vCPUs (Intel Xeon), summing to 7.9 min.", "r²SCAN single point, 10 runs: from 31 s (50 atoms, 12 k-points, cell with vacuum) to 9.5 min (100 atoms, 40 k-points, cell with vacuum) on 16 vCPUs, summing to 21 min.", "r²SCAN relaxation in a fixed cell, 4 runs (cell with vacuum): from 31 s (30 atoms, 10 k-points, 5 steps) to 2.1 min (40 atoms, 12 k-points, 5 steps) on 16 vCPUs (Intel Xeon), summing to 4.3 min.", "r²SCAN single point with band energies, 2 runs (40 atoms, 24 k-points, bands at 21 k-points, cell with vacuum): 85 s to 2.2 min each on 16 vCPUs (Intel Xeon).", "r²SCAN single point with band energies, 2 runs (10 atoms, bands at 1 k-point): 20 s (48 k-points) and 31 s (96 k-points) on 4 vCPUs (Intel Xeon).", "HSE06 single point with band energies (10 atoms, 96 k-points, bands at 4 k-points): 83 s on 16 vCPUs (Intel Xeon).", "HSE06 single point, 2 runs (30 atoms, 10 k-points, cell with vacuum): 1.9 to 3.6 min each on 16 vCPUs (Intel Xeon).", "Together these used 12 vCPU-hours.", "These runs were for 5 cuts of its faces together."]}}